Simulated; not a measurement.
{"formula": "CoSbS3", "space_group": "Pnma", "property": "point defect", "of": {"defect": "Sn on Sb's site"}, "method": {"name": "r²SCAN supercell at one k-point, searched from several starting structures in PBEsol, corrected for its size, and set against HSE06's band edges", "program": "VASP 6.6.1, with our DFT code for the band edges and the permittivity, and pydefect 0.10.1 for the correction"}, "notes": ["Charges from +1 to −1 were calculated, in a supercell of 80 atoms whose images lie 11.1 Å apart. There, at one mean-value k-point, away from Γ, VASP relaxed eight defect structures with PBEsol, and then, with r²SCAN, the best at each charge that the defect held. A relaxation stops, often at its first step in the second functional, once it is predicted to gain under 4 meV more in the first or 8 meV in the second, and that gain is counted. One that runs out of steps may have up to 50 meV left. The size correction (after Kumagai and Oba) uses a static permittivity of 19 to 62 by axis.", "This method can miss carriers that trap themselves on low-spin Co in its oxides, so it may miss one on Co here, and a shallow level may in truth be deep.", "Only the nearest neighbours are listed, so longer bonds may be left out. HSE06 may make the gap of a non-magnetic compound of Co far too wide, as it does pyrite's by over 1 eV, so levels may lie nearer one edge or both than is given. The edges' error also passes into the formation energies of charged states, and of those with a shallow or localised carrier."], "caution": "Some of these results are doubtful; see the notes after them.", "structure": {"cell": {"a": 8.502, "b": 3.537, "c": 12.551}, "sites": [["Co", "4c", 0.1565, 0.25, 0.0463], ["Sb", "4c", 0.0191, 0.25, 0.6653], ["S", "4c", 0.1831, 0.25, 0.4925], ["S", "4c", 0.2813, 0.25, 0.2067], ["S", "4c", 0.4991, 0.25, 0.5969]], "relaxed_in": "r²SCAN", "starting_structure": "a calculated one from the Alexandria database"}, "values": {"host_band_gap_eV": 1.05, "stable_charges": [0, -1], "transition_levels": [{"charges": "0/-1", "above_valence_band_eV": 0.01, "below_conduction_band_eV": 1.04, "kind": "shallow acceptor"}], "formation_energy_with_fermi_level_at_valence_band_top_eV": {"0": 1.02, "-1": 1.03}, "formation_energy_with_fermi_level_in_mid_gap_eV": 0.5, "growth_for_these_energies": {"favours_the_defect": "most", "chemical_potentials_from_elements_at_0_K_eV": {"Sn": -1.12, "Sb": -0.49}, "in_equilibrium_with": ["the phases into which the crystal would decompose, in its place", "solid CoS₂ from the Materials Project", "solid Co₃S₄ from the Materials Project", "solid Sb₂S₃ from the Materials Project", "solid SnS₂ from the Materials Project"]}}, "ground_state": {"method": "r²SCAN", "program": "our DFT code", "energy_above_hull_meV_per_atom": 36, "magnetic_order": "none"}, "notes_on_the_results": {"notes": ["Aligned by the mean electrostatic potential, HSE06's valence-band top lies 0.39 eV below r²SCAN's, and its conduction-band bottom 0.20 eV above r²SCAN's, whose gap is 0.46 eV with the supercell's settings. These values leave out spin–orbit coupling, which hardly changes the ground state's gap. Unless it is said below, a deep level stays put while those edges move, so its depth changes by that edge's shift.", "The level (0/−1) is shallow: no deeper state of its hole was found by a search that began in PBEsol, and a hydrogen-like model with a calculated band mass of 0.78 free-electron masses binds it by roughly 0.011 eV.", "At a charge of −1, it has 6 S at 2.61 to 3.11 Å, where Sb had 6 S at 2.51 to 3.16 Å.", "These energies put the crystal 36 meV per atom above its competing phases of other formulas, so it is taken as level with them, which narrows the chemical potentials' range or fixes them.", "With the Fermi level at the valence-band top, the formation energy is 1.26 eV at a charge of +1. By these runs that charge is never stable, and in a larger cell the defect may not keep it.", "With the Fermi level less than 0.03 eV below the conduction-band bottom its energy is below zero, so it would form until it had pushed the Fermi level back.", "The remaining notes are on the crystal's structure and ground state.", "In r²SCAN, a gap as narrow as this crystal's is often half the real one, or less."], "on_the_method": {"known_error": "Twenty donors' levels were 0.15 eV from measured ones on average, but the seven deeper than 0.1 eV were 0.4 off and the worst 1.4; formation energies were 0.5 eV off for Schottky and Frenkel pairs, nearly all in halides, and a like calculation of neutral oxygen vacancies was 0.8 eV off."}}, "run_times": {"this_property": ["Our DFT code, r²SCAN single point (20 atoms, 32 k-points): 16 s on 4 vCPUs (Intel Xeon).", "Our DFT code, r²SCAN single point (20 atoms, 165 k-points): 17 s on 16 vCPUs (Intel Xeon).", "Our DFT code, HSE06 single point with band energies (20 atoms, 48 k-points, bands at 5 k-points): 94 s on 32 vCPUs (AMD EPYC).", "Our DFT code, r²SCAN single point with band energies (20 atoms, 64 k-points, bands at 4 k-points): 33 s on 4 vCPUs (Intel Xeon).", "Our DFT code, r²SCAN DFPT Γ-point phonons, permittivity and Born charges with their ground state (20 atoms, 60 k-points, further k-points of its own for the field's response): 5.7 min on 16 vCPUs (Intel Xeon).", "Our DFT code, r²SCAN DFPT Γ-point phonons with their ground state (20 atoms, 240 k-points): 4.7 min on 16 vCPUs (Intel Xeon).", "pydefect, finite-size charge corrections, 8 runs: 2 s each on 4 vCPUs (Intel Xeon), summing to 16 s.", "Its runs, timed or not, include those on the perfect crystal, and any on an element, but not those behind its hull of competing phases."]}}